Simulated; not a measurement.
{"molecule": "Co(SiH3)(CO)", "what": "How carbonyl(silyl)cobalt ionises, takes up an electron and breaks into ions, in the gas", "formula": "CH3CoOSi", "ligands": {"SiH3": "silyl", "CO": "carbonyl"}, "about": "Each species is calculated as one molecule in vacuum, in its lowest form found. Molecules are chosen to fill series, and some have never been made.", "series": ["The ions of M(SiH3)(CO), in the gas", "The ions of Co(CO)X, in the gas", "The ions of Co(SiH3)(CO)ₙ, in the gas", "Ions by the loss of SiH3 from M(SiH3)(CO), in the gas", "Ions by the loss of X from Co(CO)X, in the gas", "Ions by the loss of SiH3 from Co(SiH3)(CO)ₙ, in the gas", "Ions by the loss of CO from M(SiH3)(CO), in the gas", "Ions by the loss of CO from Co(CO)X, in the gas", "Ions by the loss of CO from Co(SiH3)(CO)ₙ, in the gas"], "method": {"program": "PySCF 2.15.1, with density fitting. Our own code converges most of its orbitals, by direct minimisation, moves the atoms, and does some of its sums in a faster order.", "structures": "Relaxed in ωB97X-D3(BJ) and def2-TZVP (def2-SVP on C and H past 12 atoms), with core potentials beyond Kr, and with diffuse s and p functions for an anion. Differences of its forces gave the harmonic vibrations. Hirshfeld's charges and spins rest on spherical, spin-restricted Hartree–Fock atoms in their ground configurations, with fractional fillings.", "search": "A neutral's shapes, conformers and spins were searched with the learned potential OrbMol-v2, and then with DFT. Each ion was relaxed in its likely spins, first in def2-SVP, from the neutral's structure, from forms that the potential proposed and, with up to 8 atoms, from stretched and bent ones. It's the lowest form that any start reached, even if its bonds changed. Other isomers weren't searched for, and may lie lower.", "energies": "Differences of single points on those structures, with all electrons and scalar relativity (X2C), in x2c-TZVPPall with diffuse s, p and d functions (on H, x2c-TZVPall with a diffuse s). Each electronic state is the lowest found in ωB97X-D3(BJ), and the other methods start from it. Open shells are unrestricted, and so is a singlet where that was found to lower it. The main method is ωB97M-V, whose VV10 term is added after convergence, and B2GP-PLYP is a double hybrid. Each species has the spin that is lowest in ωB97M-V, unless all three other functionals put another lower. PBE0, and r²SCAN more so, tend to spread a hole or an extra electron too widely, which makes such ions too stable. An anion counts only if it holds its electron, in ωB97M-V and at its own structure, since the energy of one that doesn't depends on the basis.", "CCSD(T)": "On BHandHLYP's determinant of the same state, in x2c-QZVPPall with diffuse s to f functions (on H, x2c-TZVPPall with diffuse s and p). The empty orbitals are cut to the natural ones with fillings over about 10⁻⁴, and MP2 adds the rest. The valence is correlated, with the outer core of groups 1 to 12 and the filled d shell of groups 13 and 14. It isn't extrapolated to a complete basis.", "shared_terms": "Every method's value includes the same spin–orbit shift, from two-component X2C with Boettger's screening, in a split-valence basis, with 30% exact and 70% non-collinear Slater exchange, whose spin part is scaled where a transition metal's spin would otherwise change. In tests that scaling itself lowered a state by up to 0.14 eV (2% of an ionisation energy), and which states had it isn't recorded. The shift can also miss much of a degenerate level's lowering, which matters most in small radicals of heavy metals. Adiabatic values and thresholds are for 0 K, with the same unscaled zero-point energies. Vertical ones have none. An affinity is positive where the anion lies below the neutral.", "neutrals_whose_search_was_refined_in_PBE0-D3(BJ)_in_dft": ["SiH3", "CO"]}, "checks_against_measurements": ["On 24 measured vertical ionisation energies of transition metals' compounds (d⁰ and d¹⁰ halides and oxides, metallocenes and two carbonyls), ωB97M-V is off by a mean of 0.22 eV (2.3%), which passes the limit of 5% that was set beforehand, as do its trends. It had no case like this one, so this counts as unchecked.", "On 23 measured adiabatic ionisation energies of transition metals' compounds (small oxides, carbonyls, Cp compounds and three monofluorides), ωB97M-V is off by a mean of 0.22 eV (2.9%), which passes the limit of 5% that was set beforehand, as do its trends. It had no case like this one, so this counts as unchecked.", "On 36 measured adiabatic electron affinities of transition metals' compounds (mostly oxides and carbonyls, with only two halides), ωB97M-V is off by a mean of 0.20 eV (9.8%), which passes the limit of 12% that was set beforehand, as do its trends. It had no case like this one, so this counts as unchecked.", "On 14 measured vertical detachment energies (two thirds of them of metal halides' closed-shell anions), ωB97M-V is off by a mean of 0.13 eV (2.7%), but that is too few to judge. It gave no value for 1 more. Its mean signed error is -2.0%, and its largest is 0.22 eV. Its differences between related molecules are 17% off, and 5 of the 5 that are clearly not zero have the right sign. The other methods' mean errors are PBE0-D3(BJ) 11.1% on 14, r²SCAN-D4 15.0% on 14, B2GP-PLYP-D3(BJ) 5.4% on 14, CCSD(T) 1.2% on 14.", "On 16 measured thresholds of dissociative ionisation (of halomethanes, three hydrides and three carbonyls), ωB97M-V is off by a mean of 0.25 eV (2.1%), which passes the limit of 3% that was set beforehand, as do its trends. It had no case like this one, so this counts as unchecked.", "Vertical affinities and the other thresholds have no check of their own."], "check_of_the_search": "120 of these molecules, of up to 25 atoms, were drawn at random and calculated again from other starts, with twice the search. Of 63 main-group ones, 59 kept their ionisation energies and adiabatic affinity within 0.05 eV (about 0.5% of an ionisation energy), and in 1 a value changed by over 0.2 eV or only one search found the ion. Of 57 with a transition metal, 54 kept their ionisation energies and adiabatic affinity within 0.05 eV (about 0.5% of an ionisation energy), and in none a value changed by over 0.2 eV or only one search found the ion.", "check_in_a_second_code": "Psi4 1.11 repeated ωB97M-V's single points for 56 small molecules drawn at random, from its own first guess and with no search for the electronic state. Of 99 adiabatic ionisation energies and affinities, 88 agree within 0.02 eV (about 0.2% of an ionisation energy, or 1% of an affinity), and 9 differ by over 0.1 eV. In 8 of those Psi4's total energies are the higher, as they would be if it stopped in a higher state. The median difference is 0.3 meV. ", "doubts": ["Some of these results are doubtful; see the notes after them."], "ionisation": {"vertical_ionisation_energy": {"eV": {"ωB97M-V": 8.64, "PBE0-D3(BJ)": 8.65, "r²SCAN-D4": 8.77, "B2GP-PLYP-D3(BJ)": 8.72, "CCSD(T)": 8.74}, "agreement": "They agree on its sign, and span 0.13 eV (2% of ωB97M-V's).", "of_which_eV": {"spin–orbit": -0.06}}, "adiabatic_ionisation_energy": {"the_ion_is": "rearranged", "eV": {"ωB97M-V": 7.52, "PBE0-D3(BJ)": 7.6, "r²SCAN-D4": 7.48, "B2GP-PLYP-D3(BJ)": 7.7, "CCSD(T)": 7.42}, "agreement": "They agree on its sign, and span 0.28 eV (4% of ωB97M-V's).", "of_which_eV": {"zero-point": 0.02, "spin–orbit": 0.01}}, "the_ion's_relaxation_from_the_neutral's_structure_in_ωB97M-V_eV": -1.2, "the_orbital_that_is_emptied_in_ωB97M-V": {"percent_on": {"Si 3p": 56, "Co 4s": 23, "H 1s": 7, "Si 3s": 5, "beyond the free atoms' filled and partly filled shells": 5}, "rms_radius_Å": 1.7, "without_that_electron_it_is_a": "doublet"}, "notes": ["Co(SiH3)(CO)⁺ has 1 new Co–H contact at a bonding distance (1.70 Å).", "A spectrum is unlikely to show the adiabatic value, since that form is so unlike the neutral, and a barrier may lie between them.", "In the search's def2-SVP, the lowest form with the neutral's bonds is a quartet 0.3 eV higher, which may not be a minimum."]}, "attachment": {"vertical_electron_affinity": {"eV": {"ωB97M-V": 1.02, "PBE0-D3(BJ)": 1.07, "r²SCAN-D4": 1.38, "B2GP-PLYP-D3(BJ)": 0.68, "CCSD(T)": 1.32}, "agreement": "They agree on its sign, and span 0.70 eV (69% of ωB97M-V's).", "of_which_eV": {"spin–orbit": 0.0}}, "adiabatic_electron_affinity": {"eV": {"ωB97M-V": 1.38, "PBE0-D3(BJ)": 1.45, "r²SCAN-D4": 1.79, "B2GP-PLYP-D3(BJ)": 0.88, "CCSD(T)": 1.77}, "agreement": "They agree on its sign, and span 0.91 eV (66% of ωB97M-V's).", "of_which_eV": {"zero-point": 0.03, "spin–orbit": 0.0}}, "anion's_vertical_detachment_energy": {"eV": {"ωB97M-V": 1.69, "PBE0-D3(BJ)": 1.68, "r²SCAN-D4": 1.93, "B2GP-PLYP-D3(BJ)": 1.07, "CCSD(T)": 1.93}, "agreement": "They agree on its sign, and span 0.86 eV (51% of ωB97M-V's).", "of_which_eV": {"spin–orbit": 0.0}}, "the_ion's_relaxation_from_the_neutral's_structure_in_ωB97M-V_eV": -0.33, "the_extra_electron's_orbital_in_the_relaxed_anion_in_ωB97M-V": {"percent_on": {"Co 3d": 69, "Co 4s": 27}, "rms_radius_Å": 1.3, "without_that_electron_it_is_a": "triplet"}}, "breaking": {"a_threshold_is": "The least energy that an electron has to bring, for two parts at rest in their lowest forms. An ion can appear later than that, since no barrier or rate of breaking is calculated, and attachment happens only at the molecule's resonances, which aren't calculated either. A negative threshold means that the step gives out energy. To break a bond into neutrals or an ion pair, an electron usually has to excite the molecule first, which can take several eV more than the energy given. Only the breaks that are listed were calculated, and another, such as one within a ligand or the loss of H2 or HX, may need less.", "breaks": [{"parts": [{"species": "Co(CO)", "name": "carbonylcobalt", "spins": {"Co(CO)": "doublet", "Co(CO)⁺": "triplet", "Co(CO)⁻": "triplet"}, "in_ωB97M-V_eV": {"adiabatic ionisation energy": 6.61, "adiabatic electron affinity": 0.61}}, {"species": "SiH3", "name": "silyl radical", "spins": {"SiH3": "doublet", "SiH3⁺": "singlet", "SiH3⁻": "singlet"}, "in_ωB97M-V_eV": {"adiabatic ionisation energy": 7.97, "adiabatic electron affinity": 1.45}}], "thresholds": [{"bond dissociation energy at 0 K": "Co(SiH3)(CO) → Co(CO) + SiH3", "eV": {"ωB97M-V": 2.8, "PBE0-D3(BJ)": 2.74, "r²SCAN-D4": 2.53, "B2GP-PLYP-D3(BJ)": 2.91, "CCSD(T)": 2.66}, "agreement": "They agree on its sign, and span 0.38 eV (14% of ωB97M-V's).", "of_which_eV": {"zero-point": -0.07, "spin–orbit": 0.0}}, {"dissociative ionisation": "e⁻ + Co(SiH3)(CO) → Co(CO)⁺ + SiH3 + 2 e⁻", "eV": {"ωB97M-V": 9.42, "PBE0-D3(BJ)": 9.53, "r²SCAN-D4": 9.8, "B2GP-PLYP-D3(BJ)": 9.56, "CCSD(T)": 9.6}, "agreement": "They agree on its sign, and span 0.38 eV (4% of ωB97M-V's).", "of_which_eV": {"zero-point": -0.07, "spin–orbit": 0.0}, "dissociation_energy_of_Co(SiH3)(CO)⁺_into_these_in_ωB97M-V_eV": 1.9}, {"dissociative ionisation": "e⁻ + Co(SiH3)(CO) → Co(CO) + SiH3⁺ + 2 e⁻", "eV": {"ωB97M-V": 10.78, "PBE0-D3(BJ)": 10.96, "r²SCAN-D4": 10.87, "B2GP-PLYP-D3(BJ)": 10.93, "CCSD(T)": 10.75}, "agreement": "They agree on its sign, and span 0.21 eV (2% of ωB97M-V's).", "of_which_eV": {"zero-point": -0.05, "spin–orbit": 0.0}, "dissociation_energy_of_Co(SiH3)(CO)⁺_into_these_in_ωB97M-V_eV": 3.26}, {"dissociative attachment": "e⁻ + Co(SiH3)(CO) → Co(CO)⁻ + SiH3", "eV": {"ωB97M-V": 2.19, "PBE0-D3(BJ)": 1.93, "r²SCAN-D4": 1.53, "B2GP-PLYP-D3(BJ)": 2.1, "CCSD(T)": 1.7}, "agreement": "They agree on its sign, and span 0.66 eV (30% of ωB97M-V's).", "of_which_eV": {"zero-point": -0.09, "spin–orbit": 0.0}, "dissociation_energy_of_Co(SiH3)(CO)⁻_into_these_in_ωB97M-V_eV": 3.57}, {"dissociative attachment": "e⁻ + Co(SiH3)(CO) → Co(CO) + SiH3⁻", "eV": {"ωB97M-V": 1.36, "PBE0-D3(BJ)": 1.42, "r²SCAN-D4": 1.26, "B2GP-PLYP-D3(BJ)": 1.67, "CCSD(T)": 1.28}, "agreement": "They agree on its sign, and span 0.41 eV (30% of ωB97M-V's).", "of_which_eV": {"zero-point": -0.12, "spin–orbit": 0.0}, "dissociation_energy_of_Co(SiH3)(CO)⁻_into_these_in_ωB97M-V_eV": 2.73}, {"ion pair": "e⁻ + Co(SiH3)(CO) → Co(CO)⁺ + SiH3⁻ + e⁻", "eV": {"ωB97M-V": 7.97, "PBE0-D3(BJ)": 8.21, "r²SCAN-D4": 8.53, "B2GP-PLYP-D3(BJ)": 8.32, "CCSD(T)": 8.23}, "agreement": "They agree on its sign, and span 0.56 eV (7% of ωB97M-V's).", "of_which_eV": {"zero-point": -0.13, "spin–orbit": 0.0}}]}, {"parts": [{"species": "Co(SiH3)", "name": "(silyl)cobalt", "spins": {"Co(SiH3)": "triplet", "Co(SiH3)⁺": "quartet", "Co(SiH3)⁻": "quartet"}, "in_ωB97M-V_eV": {"adiabatic ionisation energy": 7.71, "adiabatic electron affinity": 0.74}}, {"species": "CO", "name": "carbon monoxide", "spins": {"CO": "singlet", "CO⁺": "doublet"}, "in_ωB97M-V_eV": {"adiabatic ionisation energy": 14.21}, "notes": ["No form of CO⁻ was found that holds its electron and lies less than 1 eV above CO, in ωB97X-D3(BJ) and without zero-point energy."]}], "thresholds": [{"bond dissociation energy at 0 K": "Co(SiH3)(CO) → Co(SiH3) + CO", "eV": {"ωB97M-V": 1.13, "PBE0-D3(BJ)": 1.43, "r²SCAN-D4": 1.72, "B2GP-PLYP-D3(BJ)": 1.4, "CCSD(T)": 1.42}, "agreement": "They agree on its sign, and span 0.59 eV (52% of ωB97M-V's).", "of_which_eV": {"zero-point": -0.07, "spin–orbit": 0.0}}, {"dissociative ionisation": "e⁻ + Co(SiH3)(CO) → Co(SiH3)⁺ + CO + 2 e⁻", "eV": {"ωB97M-V": 8.84, "PBE0-D3(BJ)": 8.99, "r²SCAN-D4": 9.46, "B2GP-PLYP-D3(BJ)": 9.28, "CCSD(T)": 9.03}, "agreement": "They agree on its sign, and span 0.62 eV (7% of ωB97M-V's).", "of_which_eV": {"zero-point": -0.07, "spin–orbit": 0.0}, "dissociation_energy_of_Co(SiH3)(CO)⁺_into_these_in_ωB97M-V_eV": 1.32}, {"dissociative ionisation": "e⁻ + Co(SiH3)(CO) → Co(SiH3) + CO⁺ + 2 e⁻", "eV": {"ωB97M-V": 15.34, "PBE0-D3(BJ)": 15.4, "r²SCAN-D4": 15.55, "B2GP-PLYP-D3(BJ)": 15.43, "CCSD(T)": 15.41}, "agreement": "They agree on its sign, and span 0.21 eV (1% of ωB97M-V's).", "of_which_eV": {"zero-point": -0.07, "spin–orbit": 0.0}, "dissociation_energy_of_Co(SiH3)(CO)⁺_into_these_in_ωB97M-V_eV": 7.83}, {"dissociative attachment": "e⁻ + Co(SiH3)(CO) → Co(SiH3)⁻ + CO", "eV": {"ωB97M-V": 0.39, "PBE0-D3(BJ)": 0.56, "r²SCAN-D4": 0.76, "B2GP-PLYP-D3(BJ)": 1.33, "CCSD(T)": 0.6}, "agreement": "They agree on its sign, and span 0.94 eV (241% of ωB97M-V's).", "of_which_eV": {"zero-point": -0.12, "spin–orbit": 0.0}, "dissociation_energy_of_Co(SiH3)(CO)⁻_into_these_in_ωB97M-V_eV": 1.76}, {"ion pair": "e⁻ + Co(SiH3)(CO) → Co(SiH3)⁻ + CO⁺ + e⁻", "eV": {"ωB97M-V": 14.6, "PBE0-D3(BJ)": 14.53, "r²SCAN-D4": 14.59, "B2GP-PLYP-D3(BJ)": 15.36, "CCSD(T)": 14.6}, "agreement": "They agree on its sign, and span 0.83 eV (6% of ωB97M-V's).", "of_which_eV": {"zero-point": -0.11, "spin–orbit": 0.0}}]}], "notes": ["In ωB97M-V the lowest dissociative ionisation here is e⁻ + Co(SiH3)(CO) → Co(SiH3)⁺ + CO + 2 e⁻, at 8.84 eV. It's the lowest in the other methods too.", "In ωB97M-V the lowest dissociative attachment here is e⁻ + Co(SiH3)(CO) → Co(SiH3)⁻ + CO, at 0.39 eV. It's the lowest in the other methods too."]}, "structures": [{"species": "Co(SiH3)(CO)", "spin": "triplet", "⟨S²⟩_in_ωB97M-V": 2.03, "spins_relaxed": ["singlet", "triplet"], "starts_relaxed": {"by the learned potential": 82, "by DFT": 13}, "in_ωB97X-D3(BJ)": {"parts": [{"part": "Co", "count": 1, "Hirshfeld_charge_e": 0.2, "Hirshfeld_spin": 2.07}, {"part": "SiH3", "count": 1, "distances_Å": {"Co–Si": 2.394}, "Hirshfeld_charge_e": -0.25, "Hirshfeld_spin": -0.01}, {"part": "CO", "count": 1, "distances_Å": {"Co–C": 1.866}, "Hirshfeld_charge_e": 0.05, "Hirshfeld_spin": -0.06}], "angles_degrees": {"C–Co–Si": [179]}, "zero_point_energy_eV": 0.863, "harmonic_wavenumbers_cm⁻¹": "55 62 302 328 331 429 443 445 900 964 967 2165 2165 2168 2196", "atoms_Å": "Co 0.000 0.000 0.000; Si 0.692 1.721 1.513; H 2.043 2.291 1.210; H -0.214 2.913 1.547; H 0.786 1.285 2.943; C -0.526 -1.339 -1.189; O -0.840 -2.150 -1.914"}}, {"species": "Co(SiH3)(CO)⁺", "spin": "doublet", "⟨S²⟩_in_ωB97M-V": 1.02, "spins_relaxed": ["doublet", "quartet"], "electronic_energies_of_other_low_spins_over_this_one_eV": {"quartet": {"ωB97M-V": 0.35, "PBE0-D3(BJ)": 0.27, "r²SCAN-D4": 0.48, "B2GP-PLYP-D3(BJ)": 0.25}}, "starts_relaxed": {"by the learned potential": 40, "by DFT": 11}, "in_ωB97X-D3(BJ)": {"parts": [{"part": "Co", "count": 1, "Hirshfeld_charge_e": 0.35, "Hirshfeld_spin": 1.42}, {"part": "SiH3", "count": 1, "distances_Å": {"Co–Si": 2.165}, "Hirshfeld_charge_e": 0.45, "Hirshfeld_spin": -0.37}, {"part": "CO", "count": 1, "distances_Å": {"Co–C": 1.871}, "Hirshfeld_charge_e": 0.2, "Hirshfeld_spin": -0.05}], "angles_degrees": {"C–Co–Si": [116]}, "zero_point_energy_eV": 0.879, "harmonic_wavenumbers_cm⁻¹": "79 226 310 352 401 413 428 615 795 928 1123 1598 2284 2302 2334", "atoms_Å": "Co 0.000 0.000 0.000; Si 0.516 2.095 0.179; H 1.890 2.583 -0.025; H -0.493 3.132 0.450; H 0.480 0.942 1.331; C -0.469 -0.574 -1.718; O -0.737 -0.846 -2.771"}}, {"species": "Co(SiH3)(CO)⁻", "spin": "doublet", "⟨S²⟩_in_ωB97M-V": 0.95, "spins_relaxed": ["doublet", "quartet"], "starts_relaxed": {"by the learned potential": 36, "by DFT": 8}, "in_ωB97X-D3(BJ)": {"parts": [{"part": "Co", "count": 1, "Hirshfeld_charge_e": -0.18, "Hirshfeld_spin": 1.34}, {"part": "SiH3", "count": 1, "distances_Å": {"Co–Si": 2.406}, "Hirshfeld_charge_e": -0.46, "Hirshfeld_spin": 0.0}, {"part": "CO", "count": 1, "distances_Å": {"Co–C": 1.705}, "Hirshfeld_charge_e": -0.35, "Hirshfeld_spin": -0.34}], "angles_degrees": {"C–Co–Si": [179]}, "zero_point_energy_eV": 0.837, "harmonic_wavenumbers_cm⁻¹": "56 68 275 343 346 446 449 571 906 973 975 1951 2038 2038 2060", "atoms_Å": "Co 0.000 0.000 0.000; Si 0.712 1.737 1.505; H 2.163 2.177 1.449; H 0.031 3.090 1.403; H 0.575 1.495 2.997; C -0.499 -1.218 -1.084; O -0.841 -2.051 -1.832"}}], "notes_on_the_results": {"doubts": ["ωB97M-V is 0.49 eV from CCSD(T) for e⁻ + Co(SiH3)(CO) → Co(CO)⁻ + SiH3 (and over 0.35 eV for the adiabatic electron affinity), so the main value is unsure.", "CCSD(T) is unsure, since its triples move it by 0.63 eV for e⁻ + Co(SiH3)(CO) → Co(SiH3)⁺ + CO + 2 e⁻.", "The double hybrid lies 0.76 eV outside the other functionals' range for e⁻ + Co(SiH3)(CO) → Co(SiH3)⁻ + CO⁺ + e⁻ (and over 0.6 eV for the anion's vertical detachment energy). Either side may be wrong, as where one determinant describes a species badly.", "In ωB97M-V, Co(SiH3)(CO)⁺ is a mixture of spins (⟨S²⟩ is 1.02, against 0.75 for a pure doublet), and no energy is corrected for that.", "In ωB97M-V, Co(SiH3)(CO)⁻ is a mixture of spins (⟨S²⟩ is 0.95, against 0.75 for a pure doublet), and no energy is corrected for that.", "In ωB97M-V, Co(CO) is a mixture of spins (⟨S²⟩ is 0.99, against 0.75 for a pure doublet), and no energy is corrected for that.", "In ωB97M-V, Co(CO)⁻ is a mixture of spins (⟨S²⟩ is 2.25, against 2.00 for a pure triplet), and no energy is corrected for that.", "The methods disagree on the spin of Co(SiH3)⁻: the doublet is lower in B2GP-PLYP-D3(BJ), by up to 0.55 eV. The relaxed Co(SiH3)⁻ is taken as the quartet in every method.", "In B2GP-PLYP-D3(BJ), Co(SiH3)⁻ slid away from the electronic state that it started in.", "In ωB97M-V, Co(SiH3)(CO)⁺ at the neutral's structure is a mixture of spins (⟨S²⟩ is 1.63, against 0.75 for a pure doublet), and no energy is corrected for that.", "In ωB97M-V, Co(SiH3)(CO)⁻ at the neutral's structure is a mixture of spins (⟨S²⟩ is 1.19, against 0.75 for a pure doublet), and no energy is corrected for that."]}, "run_times": ["search over shapes, conformers and spins, with the learned potential OrbMol-v2, 3 runs (3 to 7 atoms): 10 to 50 s each on 4 vCPUs (AMD EPYC).", "ωB97X-D3(BJ) relaxations of a neutral species, with its vibrations, and its single points in four functionals and with spin–orbit coupling, and its ions at that structure, its Hartree–Fock orbitals and its dipole in small fields, in PySCF, 5 runs (2 to 7 atoms): 21 to 1,587 s each on 4 vCPUs (AMD EPYC, Intel Xeon).", "CCSD(T) in a quadruple-zeta basis, in PySCF, 6 runs (7 atoms): 271 to 474 s each on 16 vCPUs (AMD EPYC, Intel Xeon).", "search over the ions' shapes, conformers and spins, with the learned potential OrbMol-v2, 4 runs (3 to 7 atoms): 14 to 43 s each on 4 vCPUs (AMD EPYC).", "ωB97X-D3(BJ) relaxations of a cation, with its vibrations, and its single points in four functionals and with spin–orbit coupling, in PySCF, 5 runs (2 to 7 atoms): 26 to 967 s each on 4 vCPUs (AMD EPYC).", "ωB97X-D3(BJ) relaxations of an anion, with its vibrations, and its single points in four functionals and with spin–orbit coupling, in PySCF, 4 runs (3 to 7 atoms): 55 to 1,169 s each on 4 vCPUs (AMD EPYC).", "CCSD(T) in a quadruple-zeta basis, in PySCF, 9 runs (3 to 5 atoms): 70 to 316 s each on 8 vCPUs (AMD EPYC).", "CCSD(T) in a quadruple-zeta basis, in PySCF, 5 runs (2 to 4 atoms): 7 to 25 s each on 4 vCPUs (AMD EPYC).", "ωB97X-D3(BJ) relaxations of an anion, in PySCF (2 atoms): 14 s on 4 vCPUs (AMD EPYC)."]}